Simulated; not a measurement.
{"material": "amorphous SiO₂/largely crystalline HfO₂ with an oxide layer of 75% B and 25% Nb", "family": "dipole layers between amorphous silica and largely crystalline hafnia", "design": {"dopant": "Nb", "codopant": "B", "share": 75}, "added_cations_1e14_per_cm2": {"B": 5.44, "Nb": 1.81}, "method": "Learned potentials made this structure. NEP89 quenched the two films, and PET-MAD relaxed them, and then, with every mass set to 25 u, melted the middle of the stack at 5000 K, held it at 3200 K for 4.5 ps, cooled it to 1400 K in 9 ps and then to 100 K, and relaxed it. r²SCAN at 500 eV (PAW, Γ point, dipole correction) then relaxed it for up to 12 steps, towards 0.12 eV/Å. Atoms tagged 0 stayed where the potentials put them, and those tagged 2 moved as one body. The undoped stacks' and crystalline oxides' values were calculated beforehand in the DFT code, with the same PAW files. A threshold shift is the vacuum step of a blank, which is the same stack with a layer of HfO₂, less this stack's.", "check_against_measurements": "This method missed its check: for six elements, differences between mean shifts were 0.32 V off, where 0.25 was allowed and predicting no change gives 0.44. That supports a large change's direction, and not its size. The other quantities are unchecked. No measured shift was compared for B. No measured shift was compared for Nb.", "limits": "There is no silicon channel, gate metal or fixed charge, and the layer was put at the interface by hand. The potentials have no explicit long-range electrostatics. PET-MAD's energies favour large dipoles more than r²SCAN's do, so it probably exaggerates differences between layers. The slab's free faces can set its gap. The melt's height is fixed by an assumed volume for each oxide, which the added thickness mostly repeats.", "note": "This is one small glass. Its step scatters from glass to glass by 0.6 to 1.2 V, depending on the layer, so only the mean of many is a prediction. A state's shares are as the DFT code divides it among the atoms, and another division would give other shares.", "zero_of_the_shifts": "The blank only adds HfO₂ to HfO₂, which should shift nothing, yet its vacuum step lies 0.26 ± 0.05 V from that of the stack with no layer, for an unknown cause. So the zero of these shifts is unsure by about that much, and those from the blank were mostly more negative than the measured ones. This layer's mean shift is negative from the blank and positive from the stack with no layer, so the calculation doesn't show which way it moves a threshold.", "threshold_shift_of_all_cells_V": {"mean": -0.099, "standard_error": 0.079, "cells": 126, "mean_from_the_stack_with_no_layer": 0.168}, "r2SCAN": {"vacuum_step_hafnia_less_silica_eV": -1.207, "slab_gap_eV": 3.393, "highest_filled_state_shares": {"O": 0.95, "Si": 0.0, "Hf": 0.04, "B": 0.0, "Nb": 0.0}, "lowest_empty_state_shares": {"O": 0.31, "Si": 0.0, "Hf": 0.05, "B": 0.01, "Nb": 0.63}, "threshold_shift_V": -0.483, "largest_force_left_eV_per_angstrom": 0.103, "dopants": {"B": {"effective_coordination_number": 2.98, "oxygen_bond_angstrom": 1.374, "share_of_its_oxygens_on_Si": 0.53, "share_of_its_oxygens_on_Hf": 0.29}, "Nb": {"effective_coordination_number": 5.08, "oxygen_bond_angstrom": 1.951, "share_of_its_oxygens_on_Si": 0.0, "share_of_its_oxygens_on_Hf": 0.78}}, "Si_O_Si_bridges": 42, "oxygens_on_one_Si": 12, "O_O_bonds": 0}, "structure_from_the_learned_potentials": {"cell_angstrom": [10.5, 10.5, 29.0], "elements": "O O O O O O O O O Si O O Si Si O Si Si Si O O O O O O O Si O O O O O Si O O O O O O O O O O Si Si Si O Si O O O Si O O O Si Si O O Si Si Si O Si O Si Si O O Si O Si Si O Hf O O O O O O O Hf Hf O O O Hf Hf O Hf O O O Hf Hf O Hf O O O Hf O O O O O O Hf O O O O Hf O O Hf O Hf Hf O O O O Hf O Hf O O O O O Hf O Hf Hf O Hf Hf O Hf O Hf O O B B O Nb O O O B O O O B O B O Nb O O O O B O", "tags": "1001000100101011101011011101100011011110001100100000001011101111101100002221211212211121211222111111121212112122211111221221121112222212212221221111111111111111111111", "positions_angstrom": [[2.432, 2.614, 10.3], [7.977, 2.748, 6.886], [0.426, 9.484, 7.468], [4.966, 8.649, 13.06], [2.584, 2.646, 5.758], [4.185, 0.449, 6.219], [9.515, 9.741, 5.281], [1.762, 5.921, 9.948], [2.039, 4.202, 7.784], [7.746, 1.691, 8.081], [0.634, 0.215, 11.57], [6.371, 1.012, 7.624], [3.236, 1.852, 9.098], [0.568, 9.525, 5.841], [6.338, 6.873, 11.774], [5.09, 4.324, 9.187], [2.083, 6.092, 11.536], [9.56, 9.828, 8.256], [6.429, 10.36, 10.286], [1.297, 8.131, 5.344], [8.356, 6.1, 10.215], [3.99, 0.555, 9.722], [8.597, 4.931, 5.644], [9.674, 8.717, 12.261], [7.576, 2.16, 9.613], [2.556, 3.077, 11.881], [0.085, 3.268, 6.256], [7.554, 4.605, 12.359], [5.151, 4.054, 10.789], [8.351, 9.051, 7.5], [9.152, 0.88, 8.086], [5.559, 10.349, 6.877], [4.075, 2.778, 12.388], [0.892, 7.027, 12.154], [2.138, 6.81, 7.52], [1.646, 2.16, 12.836], [9.649, 9.443, 9.802], [6.24, 2.092, 11.779], [2.057, 4.588, 12.13], [9.245, 4.48, 8.228], [2.243, 1.184, 7.91], [7.773, 6.522, 7.595], [7.765, 6.076, 11.734], [4.887, 7.64, 11.798], [9.147, 3.828, 6.72], [1.614, 5.299, 5.461], [5.763, 1.683, 15.071], [8.038, 7.598, 5.258], [1.598, 0.23, 5.508], [6.657, 4.666, 8.855], [1.607, 3.85, 6.266], [4.051, 5.562, 8.778], [10.165, 6.702, 6.624], [6.602, 9.758, 5.737], [7.184, 1.175, 10.845], [1.216, 6.734, 6.185], [1.212, 10.461, 14.238], [4.63, 8.499, 10.454], [5.038, 9.819, 9.645], [2.69, 1.112, 6.341], [4.133, 9.911, 13.631], [3.561, 6.69, 11.886], [9.718, 10.016, 11.315], [3.106, 10.428, 12.474], [1.632, 0.544, 12.795], [8.066, 5.465, 8.776], [4.406, 2.93, 8.585], [8.507, 0.582, 11.584], [8.619, 6.443, 6.222], [5.19, 9.317, 8.109], [2.451, 5.576, 8.532], [8.099, 9.102, 5.888], [5.487, 3.948, 21.924], [4.018, 7.449, 23.312], [2.722, 2.202, 23.687], [4.107, 5.736, 19.888], [5.164, 9.199, 23.737], [6.861, 5.755, 19.933], [1.584, 0.672, 18.094], [8.017, 3.95, 21.734], [4.263, 4.05, 18.027], [6.604, 5.699, 22.215], [1.353, 2.202, 22.212], [1.593, 2.193, 20.121], [4.956, 2.011, 16.379], [0.295, 5.312, 16.471], [1.354, 9.201, 22.209], [7.858, 3.802, 14.099], [10.415, 2.199, 23.738], [2.939, 0.428, 19.62], [9.06, 6.539, 17.838], [2.723, 9.204, 23.684], [2.721, 5.705, 23.685], [4.017, 0.449, 23.314], [8.114, 3.901, 19.584], [4.291, 0.269, 18.145], [3.017, 3.979, 19.642], [4.397, 7.502, 18.111], [1.363, 9.259, 16.261], [4.091, 2.212, 19.782], [5.48, 9.24, 18.592], [2.768, 7.451, 21.727], [1.599, 9.251, 19.893], [5.162, 5.698, 23.737], [8.865, 2.13, 14.176], [7.972, 5.702, 23.691], [6.878, 2.215, 20.077], [5.471, 2.161, 18.279], [0.237, 3.951, 21.925], [6.896, 9.135, 20.121], [0.238, 7.451, 21.924], [10.416, 9.2, 23.737], [9.268, 7.45, 23.317], [6.263, 6.065, 16.362], [9.372, 2.282, 19.857], [5.453, 5.61, 18.304], [1.22, 7.351, 18.233], [0.371, 9.456, 17.941], [4.016, 3.948, 23.315], [8.018, 0.45, 21.732], [9.526, 5.548, 19.884], [7.974, 2.202, 23.692], [8.019, 7.449, 21.733], [0.338, 2.22, 18.509], [1.637, 5.723, 20.074], [6.605, 2.201, 22.217], [6.751, 3.886, 18.131], [9.607, 0.636, 17.977], [8.609, 4.959, 15.638], [2.767, 0.451, 21.728], [5.489, 0.451, 21.925], [9.27, 0.449, 23.316], [0.239, 0.45, 21.921], [1.353, 5.702, 22.211], [2.938, 7.487, 19.605], [5.164, 2.199, 23.742], [6.605, 9.2, 22.214], [8.245, 0.436, 19.548], [5.491, 7.449, 21.924], [9.267, 3.95, 23.318], [7.973, 9.203, 23.69], [8.246, 7.428, 19.623], [2.765, 3.951, 21.73], [10.415, 5.701, 23.739], [1.941, 9.712, 15.155], [9.636, 4.64, 16.543], [5.104, 0.612, 14.061], [0.383, 5.679, 18.457], [6.769, 0.429, 18.237], [6.113, 3.123, 14.38], [1.459, 3.99, 18.302], [8.386, 0.986, 14.779], [9.077, 6.529, 12.612], [7.007, 7.85, 17.968], [9.259, 8.762, 16.571], [10.08, 7.419, 12.315], [7.806, 8.2, 14.92], [8.739, 9.158, 15.384], [7.213, 1.026, 15.475], [7.829, 6.993, 16.399], [9.038, 10.296, 14.702], [4.121, 9.154, 20.07], [9.465, 3.803, 17.669], [3.27, 9.427, 14.913], [5.193, 2.984, 11.648], [9.374, 9.062, 19.446]]}, "structure_after_r2SCAN": {"cell_angstrom": [10.5, 10.5, 29.0], "elements": "O O O O O O O O O Si O O Si Si O Si Si Si O O O O O O O Si O O O O O Si O O O O O O O O O O Si Si Si O Si O O O Si O O O Si Si O O Si Si Si O Si O Si Si O O Si O Si Si O Hf O O O O O O O Hf Hf O O O Hf Hf O Hf O O O Hf Hf O Hf O O O Hf O O O O O O Hf O O O O Hf O O Hf O Hf Hf O O O O Hf O Hf O O O O O Hf O Hf Hf O Hf Hf O Hf O Hf O O B B O Nb O O O B O O O B O B O Nb O O O O B O", "tags": "1001000100101011101011011101100011011110001100100000001011101111101100002221211212211121211222111111121212112122211111221221121112222212212221221111111111111111111111", "positions_angstrom": [[2.38, 2.535, 10.317], [7.977, 2.748, 6.886], [0.426, 9.484, 7.468], [4.808, 8.506, 13.142], [2.584, 2.646, 5.758], [4.185, 0.449, 6.219], [9.515, 9.741, 5.281], [1.718, 5.875, 9.931], [2.039, 4.202, 7.784], [7.746, 1.691, 8.081], [0.521, 0.126, 11.735], [6.371, 1.012, 7.624], [3.222, 1.823, 9.114], [0.568, 9.525, 5.841], [6.25, 6.799, 11.792], [5.086, 4.31, 9.184], [1.996, 6.023, 11.527], [9.56, 9.828, 8.256], [6.403, 10.331, 10.274], [1.297, 8.131, 5.344], [8.3, 6.044, 10.255], [3.966, 0.52, 9.734], [8.597, 4.931, 5.644], [9.521, 8.595, 12.209], [7.555, 2.136, 9.621], [2.492, 3.001, 11.894], [0.085, 3.268, 6.256], [7.416, 4.516, 12.406], [5.137, 4.011, 10.781], [8.351, 9.051, 7.5], [9.152, 0.88, 8.086], [5.559, 10.349, 6.877], [4.027, 2.743, 12.373], [0.785, 6.939, 12.128], [2.138, 6.81, 7.52], [1.61, 2.094, 12.888], [9.664, 9.45, 9.802], [6.198, 2.044, 11.794], [1.971, 4.512, 12.107], [9.245, 4.48, 8.228], [2.243, 1.184, 7.91], [7.773, 6.522, 7.595], [7.671, 5.978, 11.769], [4.8, 7.569, 11.822], [9.147, 3.828, 6.72], [1.614, 5.299, 5.461], [5.577, 1.508, 15.2], [8.038, 7.598, 5.258], [1.598, 0.23, 5.508], [6.657, 4.666, 8.855], [1.607, 3.85, 6.266], [4.051, 5.562, 8.778], [10.165, 6.702, 6.624], [6.602, 9.758, 5.737], [7.148, 1.143, 10.845], [1.216, 6.734, 6.185], [1.098, 10.469, 14.416], [4.604, 8.477, 10.495], [5.01, 9.782, 9.656], [2.69, 1.112, 6.341], [3.952, 9.732, 13.759], [3.473, 6.619, 11.86], [9.638, 9.941, 11.344], [2.949, 10.282, 12.601], [1.522, 0.479, 12.942], [8.066, 5.465, 8.776], [4.378, 2.914, 8.603], [8.445, 0.526, 11.598], [8.619, 6.443, 6.222], [5.19, 9.317, 8.109], [2.451, 5.576, 8.532], [8.099, 9.102, 5.888], [4.965, 3.769, 22.051], [3.495, 7.27, 23.438], [2.199, 2.023, 23.813], [3.6, 5.53, 20.0], [4.642, 9.019, 23.864], [6.349, 5.601, 20.035], [1.12, 0.524, 18.217], [7.494, 3.771, 21.861], [3.745, 3.821, 18.144], [6.081, 5.519, 22.342], [0.831, 2.022, 22.338], [1.069, 2.012, 20.245], [4.722, 1.826, 16.479], [-0.192, 5.156, 16.62], [0.832, 9.021, 22.336], [7.664, 3.603, 14.12], [9.893, 2.019, 23.865], [2.447, 0.265, 19.753], [8.516, 6.327, 17.972], [2.2, 9.024, 23.811], [2.198, 5.525, 23.812], [3.495, 0.269, 23.441], [7.612, 3.731, 19.717], [3.816, 0.126, 18.274], [2.502, 3.78, 19.773], [3.944, 7.312, 18.259], [1.121, 9.158, 16.398], [3.589, 2.032, 19.942], [4.988, 9.071, 18.71], [2.245, 7.271, 21.854], [1.113, 9.073, 20.006], [4.64, 5.519, 23.864], [8.675, 1.933, 14.283], [7.449, 5.522, 23.817], [6.362, 2.039, 20.197], [4.997, 1.967, 18.436], [-0.285, 3.772, 22.052], [6.394, 8.945, 20.244], [-0.284, 7.272, 22.051], [9.893, 9.021, 23.864], [8.746, 7.271, 23.444], [5.792, 5.927, 16.524], [8.858, 2.099, 19.962], [4.936, 5.378, 18.417], [0.744, 7.168, 18.352], [-0.035, 9.274, 18.025], [3.494, 3.769, 23.442], [7.495, 0.271, 21.859], [9.032, 5.362, 20.023], [7.451, 2.023, 23.818], [7.496, 7.27, 21.859], [-0.173, 2.036, 18.619], [1.134, 5.552, 20.204], [6.082, 2.021, 22.344], [6.253, 3.71, 18.27], [9.147, 0.418, 18.112], [8.161, 4.774, 15.718], [2.245, 0.271, 21.855], [4.967, 0.271, 22.051], [8.748, 0.27, 23.442], [-0.284, 0.271, 22.047], [0.83, 5.523, 22.338], [2.458, 7.303, 19.735], [4.642, 2.02, 23.868], [6.083, 9.021, 22.341], [7.777, 0.23, 19.668], [4.969, 7.27, 22.05], [8.745, 3.77, 23.445], [7.45, 9.023, 23.816], [7.738, 7.274, 19.742], [2.242, 3.771, 21.857], [9.892, 5.521, 23.866], [1.746, 9.609, 15.31], [9.153, 4.472, 16.661], [4.917, 0.437, 14.192], [-0.12, 5.504, 18.596], [6.31, 0.246, 18.369], [5.938, 2.93, 14.468], [0.937, 3.82, 18.447], [8.182, 0.79, 14.887], [8.983, 6.417, 12.65], [6.594, 7.832, 18.016], [8.992, 8.521, 16.652], [9.968, 7.311, 12.305], [7.452, 8.059, 15.032], [8.455, 8.949, 15.483], [7.019, 0.844, 15.604], [7.347, 6.86, 16.527], [8.815, 10.084, 14.815], [3.624, 8.983, 20.183], [8.958, 3.621, 17.771], [3.055, 9.229, 15.021], [5.151, 2.943, 11.641], [8.906, 8.864, 19.56]]}, "run_times": ["melt and quench of 2 cells with the learned potential PET-MAD, 64 runs (166 atoms): 2,622 to 7,358 s each on 4 vCPUs (AMD EPYC, Intel Xeon).", "r²SCAN relaxation, 128 runs (166 atoms): 108 to 1,376 s each on 16 vCPUs (AMD EPYC, Intel Xeon).", "HSE06 single point, 4 runs (166 atoms): 600 to 848 s each on 16 vCPUs (AMD EPYC, Intel Xeon)."]}